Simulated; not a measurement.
{"formula": "YSc2MgPt4", "space_group": "R-3m", "property": "relaxed structure and formation energy", "method": {"name": "r²SCAN", "program": "our DFT code", "known_error": "On alloys and other crystals with few anions or none in our tests, it missed measured formation enthalpies by 0.05 eV per atom and volumes by 1.5% on average. Its competing phases and elements may have used any of our builds. Put on one zero, their energies agreed within 0.13 meV per atom in nine of ten, but about one magnetic run in fifty ended in another state."}, "notes": ["A learned potential took the relaxation's first steps, and DFT finished it. No distortion of lower symmetry was looked for, except any that an order of spins or orbitals brings, so the crystal may be unstable against one.", "The values with spin–orbit coupling rest on a further run, with no atom moved. All the others leave it out. In our tests on six compounds, our DFT code and VASP differed by 0.01 eV per atom on average in the coupling's effect on the formation energy.", "The hull is built from a list of measured and predicted phases of these elements, in the same method. Most of those were relaxed by a learned potential and then loosely by DFT, which in a few left the potential's cell as it was.", "In our tests the cohesive energies of 22 transition metals missed by 0.4 eV per atom on average, and a compound carries its elements' errors in proportion.", "The states at the Fermi level are averaged over about 0.1 eV.", "A label such as Pt1 counts that element's sites, in the structure's order.", "Our list of phases has no other structure of this formula, so none was compared."], "structure": {"cell": {"a": 4.596, "c": 23.973}, "sites": [["Y", "3a", 0, 0, 0], ["Sc", "6c", 0, 0, 0.2426], ["Mg", "3b", 0, 0, 0.5], ["Pt", "6c", 0, 0, 0.1256], ["Pt", "6c", 0, 0, 0.3885]], "relaxed_in": "r²SCAN", "before_relaxation": {"source": "a calculated one from the Alexandria database", "space_group": "R-3m", "cell": {"a": 4.628, "c": 24.058}, "sites": [["Y", "3a", 0, 0, 0], ["Sc", "6c", 0, 0, 0.2428], ["Mg", "3b", 0, 0, 0.5], ["Pt", "6c", 0, 0, 0.1252], ["Pt", "6c", 0, 0, 0.3876]]}}, "values": {"formation_energy_eV_per_atom": -1.184, "energy_above_hull_meV_per_atom": 57, "cohesive_energy_eV_per_atom": 5.76, "band_gap_eV": 0.0, "states_at_fermi_level_per_eV_per_atom": 0.56, "unenhanced_sommerfeld_coefficient_mJ_per_K2_per_mol_of_atoms": 1.32, "density_g_per_cm3": 11.17, "volume_Å3_per_atom": 18.27, "magnetic_order": "none", "formation_energy_with_spin_orbit_eV_per_atom": -1.151, "band_gap_with_spin_orbit_eV": 0.0, "states_at_fermi_level_with_spin_orbit_per_eV_per_atom": 0.56, "dimensions_of_bonding": 3, "is_polar": false, "nearest_neighbours_Å": {"Mg–Pt": 2.67, "Sc–Pt": 2.78, "Y–Pt": 2.97}, "neighbours": {"Y": "8 Pt (6 at 2.97 and 2 at 3.01 Å) and 6 Sc at 3.43 Å", "Sc": "8 Pt (7 at 2.78 to 2.81 and 1 at 3.50 Å), 3 Mg at 3.22 Å and 3 Y at 3.43 Å", "Mg": "8 Pt (2 at 2.67 and 6 at 2.83 Å) and 6 Sc at 3.22 Å", "Pt1": "4 Sc (3 at 2.78 and 1 at 2.81 Å), 3 Mg at 2.83 Å, 1 Y at 3.01 Å and 3 Pt at 3.14 Å", "Pt2": "1 Mg at 2.67 Å, 4 Sc (3 at 2.79 and 1 at 3.50 Å), 3 Y at 2.97 Å and 3 Pt at 3.14 Å"}, "lowest_mixture_of_other_formulas": [{"formula": "ScMgPt2", "space_group": "P4/mmm", "share_of_atoms": 0.5, "formation_energy_eV_per_atom": -1.14, "structure_is_from": "OQMD"}, {"formula": "YScPt2", "space_group": "Cmcm", "share_of_atoms": 0.5, "formation_energy_eV_per_atom": -1.342, "structure_is_from": "our own calculations"}], "energy_above_that_mixture_meV_per_atom": 57}, "notes_on_the_results": {"notes": ["The formation energy is relative to hcp Y (ferromagnetic in r²SCAN, unlike the real metal; the moments lower that metal by about 40 meV per Y atom), hcp Sc (ferromagnetic in r²SCAN, unlike the real metal; the moments lower that metal by about 40 meV per Sc atom), hcp Mg and fcc Pt.", "No lower state came from starting with parallel or opposed spins."]}, "run_times": {"relaxation_and_ground_state": ["The learned potential PET-MAD, first guess at the structure, which DFT may not use (8 atoms): 12 s on 4 vCPUs (AMD EPYC).", "Our DFT code, r²SCAN single point, 9 runs: from 6 s (8 atoms, 64 k-points, spin-polarised) to 22 s (16 atoms, 128 k-points, spin-polarised, light settings) on 4 vCPUs (AMD EPYC), summing to 2.0 min.", "Our DFT code, r²SCAN single point, 2 runs (16 atoms, 128 k-points, spin-polarised, light settings): 16 to 18 s each on 16 vCPUs (AMD EPYC).", "Our DFT code, r²SCAN relaxation (8 atoms, 256 k-points, 6 steps): 12 s on 4 vCPUs (AMD EPYC).", "Our DFT code, r²SCAN single point with band energies (8 atoms, 338 k-points, bands at 154 k-points): 22 s on 4 vCPUs (AMD EPYC).", "Our DFT code, r²SCAN single point with density of states (8 atoms, 196 k-points, 1,568-point k-mesh for the density of states): 9 s on 4 vCPUs (AMD EPYC).", "Our DFT code, r²SCAN+SOC single point with density of states (8 atoms, 196 k-points, 1,568-point k-mesh for the density of states): 22 s on 16 vCPUs (AMD EPYC).", "Together these used 27 vCPU-minutes."]}}